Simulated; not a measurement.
{"formula": "Ba3Cu4Si2", "space_group": "C2/m", "property": "Bader charges", "method": {"name": "r²SCAN, with Bader's analysis of the density", "program": "our DFT code", "known_error": "In our tests on over 100 crystals, our DFT code's and VASP's mean charges of an element differed by 0.01 e in the median, and by about 0.3 e at most, in perchlorates, where our DFT code's match a calculation with all the electrons."}, "notes": ["Sites are numbered by element in the order of the structure's list, and are given only where an element's atoms differ by 0.05 e or more.", "A Bader charge is not an oxidation state: in a salt it's usually smaller, and in an alloy it also counts how the atoms share the space.", "Our own script averages the atoms' charges, and gives any maximum of the density on a bond between two like atoms of a non-metal or metalloid to those atoms.", "Electrons between the atoms, as in an electride, count as an atom's unless the density has a maximum there."], "values": {"mean_charges_e": {"Ba": 1.13, "Cu": -0.53, "Si": -0.64}, "charges_of_unlike_sites_e": {"Ba1": 1.17, "Ba2": 1.12, "Cu1": -0.75, "Cu2": -0.31}, "mean_basin_volumes_Å3": {"Ba": 29.4, "Cu": 19.9, "Si": 25.1}}, "structure": {"cell": {"a": 11.543, "b": 4.227, "c": 9.061, "beta": 99.73}, "sites": [["Ba", "2a", 0, 0, 0], ["Ba", "4i", 0.3888, 0, 0.612], ["Cu", "4i", 0.1277, 0, 0.6981], ["Cu", "4i", 0.2644, 0, 0.9374], ["Si", "4i", 0.3065, 0, 0.2083]], "relaxed_in": "r²SCAN", "starting_structure": "a calculated one from the Alexandria database"}, "ground_state": {"method": "r²SCAN", "program": "our DFT code", "energy_above_hull_meV_per_atom": 47, "magnetic_order": "none"}, "run_times": {"this_property": ["Our DFT code, r²SCAN single point with Bader charges (9 atoms, 450 k-points): 19 s on 16 vCPUs (AMD EPYC)."]}}